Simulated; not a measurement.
{"formula": "CaPd12", "space_group": "P6/mmm", "property": "electric field gradients and quadrupole couplings", "method": {"name": "r²SCAN", "program": "our DFT code", "known_error": "In our tests on 74 crystals, 83 quadrupole couplings of various elements lay typically 10% from the measured ones, and within 25% four times in five, though small ones can be far off."}, "notes": ["The gradients are for atoms at rest. Vzz is the tensor's principal value of largest size. A coupling is the size of eQVzz/h, for the isotope's tabulated quadrupole moment Q (Stone, IAEA, INDC(NDS)-0833, 2021). A site's number counts its element's sites in the structure's order.", "At Pd1, Pd2, Pd3 and Pd4, a coarser mesh of k-points may change the gradient by up to a quarter, or by 0.04 × 10²¹ V/m² where it is small."], "caution": "Some of these results are doubtful; see the notes after them.", "values": {"sites": {"Ca": {"Vzz_1e21_V_per_m2": 0.77, "asymmetry": 0.0, "Vzz_axis": "along c (towards a neighbouring Pd)", "isotope": "43Ca", "quadrupole_coupling_size_MHz": 0.755, "highest_NQR_line_MHz": 0.162}, "Pd1": {"Vzz_1e21_V_per_m2": -0.8, "asymmetry": 0.0, "isotope": "105Pd", "quadrupole_coupling_size_MHz": 12.7, "highest_NQR_line_MHz": 3.82}, "Pd2": {"Vzz_1e21_V_per_m2": 3.68, "asymmetry": 0.0, "isotope": "105Pd", "quadrupole_coupling_size_MHz": 58.7, "highest_NQR_line_MHz": 17.6}, "Pd3": {"Vzz_1e21_V_per_m2": 1.52, "asymmetry": 0.0, "isotope": "105Pd", "quadrupole_coupling_size_MHz": 24.3, "highest_NQR_line_MHz": 7.29}, "Pd4": {"Vzz_1e21_V_per_m2": -2.02, "asymmetry": 0.63, "isotope": "105Pd", "quadrupole_coupling_size_MHz": 32.3, "highest_NQR_line_MHz": 9.07}}}, "structure": {"cell": {"a": 5.242, "c": 8.987}, "sites": [["Ca", "1a", 0, 0, 0], ["Pd", "2c", "1/3", "2/3", 0], ["Pd", "2d", "1/3", "2/3", 0.5], ["Pd", "2e", 0, 0, 0.3556], ["Pd", "6i", 0.5, 0, 0.2486]], "relaxed_in": "r²SCAN", "starting_structure": "a calculated one from the Open Quantum Materials Database"}, "ground_state": {"method": "r²SCAN", "program": "our DFT code", "energy_above_hull_meV_per_atom": 95, "magnetic_order": "none"}, "notes_on_the_results": {"notes": ["At Ca, a coarser mesh of k-points changes the gradient by 6%.", "The gradient at Pd1, Pd2, Pd3 and Pd4 is what is left of large parts that cancel. In our repeats of gradients over 0.3 × 10²¹ V/m² that passed our other checks, our DFT code's and VASP's sizes differed by over a quarter at 3 of 36 sites of Pd and 12 of 55 of Pt."]}, "run_times": {"this_property": ["Our DFT code, r²SCAN single point with electric field gradients (13 atoms, 1,008 k-points): 12 s on 16 vCPUs (Intel Xeon).", "Our DFT code, r²SCAN single point with electric field gradients (13 atoms, 600 k-points): 28 s on 4 vCPUs (Intel Xeon).", "Together these used 5.1 vCPU-minutes."]}}